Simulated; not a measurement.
{"formula": "Ti12GaSn3", "space_group": "Pmmm", "property": "Mössbauer parameters", "of": {"nucleus": "119Sn"}, "method": {"name": "r²SCAN", "program": "dft", "known_error": "In our tests its isomer shifts missed 27 measured ones by 0.12 mm/s on average, and its splittings were typically a quarter off, and too large for tin(II)."}, "notes": ["The parameters are for atoms at rest. Velocities are for the γ ray of 23.87 keV. The splitting has the sign of eQVzz, for the excited level's tabulated quadrupole moment Q of −132 mb (Stone, IAEA, INDC(NDS)-0833, 2021). A site's number counts its element's sites in the structure's order.", "The hyperfine field rests on the calculated magnetic order, leaves out its orbital and dipolar parts, and isn't given as a value. At Sb in Pd₂MnSb it was 15% too large (Phys. Rev. C 13, OSTI 7362589).", "The isomer shift is against CaSnO₃ or SnO₂, from the density at the nucleus by a straight line that is fitted to the measured shifts of 27 sites. How well it ranks similar crystals hasn't been tested.", "Spin–orbit coupling is left out, which can move the gradients at and beside Sn. In our tests it moved some heavy elements' by next to nothing, and Bi's in Bi₂Se₃ by over half.", "The gradients are those of the magnetic state, whose order, uneven filling of the orbitals or slight distortion can give a site a gradient or an asymmetry that the structure's symmetry forbids.", "The remaining notes are on the crystal's structure and ground state.", "r²SCAN can give a metal moments that are too large, or that the real one lacks, and can choose the wrong order."], "caution": "The crystal's structure or ground state is in some doubt; see the notes after the results.", "structure": {"cell": {"a": 5.215, "b": 5.204, "c": 10.415}, "sites": [["Ti", "2i", 0.2587, 0, 0], ["Ti", "2j", 0.251, 0, 0.5], ["Ti", "2r", 0, 0.5, 0.1184], ["Ti", "2r", 0, 0.5, 0.3725], ["Ti", "4v", 0.5, 0.252, 0.2428], ["Ga", "1f", 0.5, 0.5, 0], ["Sn", "1h", 0.5, 0.5, 0.5], ["Sn", "2q", 0, 0, 0.2496]], "relaxed_in": "r²SCAN", "starting_structure": "a calculated one from the Alexandria database"}, "values": {"sites": {"Sn1": {"isomer_shift_mm_per_s": 1.5, "quadrupole_splitting_mm_per_s": -0.22, "Vzz_1e21_V_per_m2": 2.7, "asymmetry": 0.01, "Vzz_axis": "along c", "contact_hyperfine_field_T": null}, "Sn2": {"isomer_shift_mm_per_s": 1.51, "quadrupole_splitting_mm_per_s": -0.02, "Vzz_1e21_V_per_m2": 0.3, "asymmetry": 0.03, "Vzz_axis": "along c", "contact_hyperfine_field_T": null}}, "mean_isomer_shift_mm_per_s": 1.5}, "ground_state": {"method": "r²SCAN", "program": "dft", "energy_above_hull_meV_per_atom": 17, "magnetic_order": "ferrimagnetic", "kind_of_order_is_decided_in_this_method": false}, "notes_on_the_results": {"notes": ["At Sn1 the calculation gives a contact hyperfine field of +4.9 T, counted as positive along the crystal's net spin moment.", "At Sn2 the calculation gives a contact hyperfine field of −7.4 T, counted as positive along the crystal's net spin moment.", "By Löwdin's projections, Sn1's valence shell holds 1.36 s and 3.49 p electrons, of which the p orbital along the axis of Vzz holds 1.15 electrons, and the two across it 1.17 each on average; Sn2's valence shell holds 1.36 s and 3.47 p electrons, of which the p orbital along the axis of Vzz holds 1.16 electrons, and the two across it 1.16 each on average. These counts move charge from anions to cations, so they compare only between sites with like neighbours, and to about 0.03 electron. In our tests an imbalance of under 0.2 electron followed the gradient poorly. In a few test crystals an s electron was worth about +3.6 mm/s of shift, and a p electron −0.4.", "The remaining notes are on the crystal's structure and ground state.", "The magnetic order is undecided, since the lowest states are too close to rank with confidence.", "In its magnetic order, a distortion shifts atoms by up to 0.03 Å, which is averaged out in the structure that is given."]}, "run_times": {"this_property": ["r²SCAN single point with electric field gradients, 2 runs (32 atoms, spin-polarised): 1.9 min (108 k-points) and 2.9 min (192 k-points) on 16 vCPUs (AMD EPYC).", "r²SCAN single point (32 atoms, 192 k-points, spin-polarised): 2.8 min on 16 vCPUs (AMD EPYC).", "Together these used 2.0 vCPU-hours."]}}